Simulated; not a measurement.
{"formula": "MnF5", "space_group": "P2_1", "property": "surface energy and band edges", "of": {"face": "(0 2 1)", "terminations": ["F, with F at 0.28 Å beneath it as cut", "F, with F at 0.51 Å beneath it as cut"]}, "method": {"name": "r²SCAN+rVV10 on a slab, with HSE06 for the band edges that are marked so", "program": "dft", "known_error": "Magnets with a gap are untested, and on ten faces of other crystals ionisation energies were on average 0.8 eV too low in r²SCAN and 0.4 eV off in HSE06, and up to 1.7 and 1.1 too low."}, "notes": ["The slab was started in the crystal's magnetic order, and no other was tried at the face.", "Layers, chains or molecules can stay where the learned potential left them, with forces under the limit, so the outer atoms' moves are unsure.", "The moments are sizes, for each element's outermost atoms, however deep those lie. Each is within a sphere whose radius is about 0.4 of its atom's shortest bond, so a change in that bond at the face changes the value by that alone.", "The cut isn't flat, but goes round some atoms.", "The cut breaks 3.7 Mn–F (1.71 to 1.94 Å) bonds per nm², for the two new faces together.", "The slab's two sides differ, so its energy and stress are their means, and any pair of numbers is in the order of the terminations.", "The slab's atoms weren't shaken in DFT, so any distortion that orders the orbitals at the face may have been missed. In our tests with a U on six faces whose ions have a choice of orbitals, shaking lowered two surface energies, by 12 and 23%.", "The slab is bare and stoichiometric. A learned potential (PET-OMat) chose its cut and starting positions, from which r²SCAN+rVV10 relaxed it, with its middle held. A reconstruction may have been missed.", "The remaining notes are on the crystal's structure and ground state.", "Without a U, the gap in r²SCAN+rVV10 of a compound with moments on an open d shell can be several times too narrow.", "r²SCAN+rVV10 can choose the wrong magnetic order, or give one to a crystal that really has none."], "caution": "Some of these results are doubtful; see the notes after them.", "structure": {"cell": {"a": 5.146, "b": 8.592, "c": 6.709, "beta": 95.31}, "sites": [["Mn", "2a", 0.1656, 0, 0.0557], ["Mn", "2a", 0.2882, 0.4082, 0.587], ["F", "2a", 0.1539, 0.1341, 0.2422], ["F", "2a", 0.1999, 0.8302, 0.929], ["F", "2a", 0.0426, 0.5868, 0.1181], ["F", "2a", 0.1259, 0.4021, 0.8377], ["F", "2a", 0.4399, 0.4098, 0.3739], ["F", "2a", 0.4342, 0.0831, 0.969], ["F", "2a", 0.3811, 0.8869, 0.2598], ["F", "2a", 0.0118, 0.9205, 0.5416], ["F", "2a", 0.2829, 0.2112, 0.6161], ["F", "2a", 0.3226, 0.6019, 0.639]], "relaxed_in": "r²SCAN+rVV10", "starting_structure": "a guess, made by putting other elements into another crystal's structure, and relaxing or resizing it with learned potentials", "slab": {"atoms": 120, "thickness_A": 18.1, "surface_cell": {"a": 5.15, "b": 15.93, "gamma": 94.5}}}, "values": {"mean_surface_energy_J_per_m2": 0.18, "ionisation_energy_eV": [9.51, 9.73], "electron_affinity_eV": [9.14, 9.36], "ionisation_energy_hse06_eV": [11.44, 11.53], "electron_affinity_hse06_eV": [9.19, 9.29], "mean_tensile_surface_stress_averaged_over_directions_N_per_m": -0.1, "outer_atoms_move_out_from_slab_middle_A": [{"F": 0.52}, {"F": 0.01}], "moment_within_spheres_of_topmost_atoms_μB": [{"Mn": 1.54}, {"Mn": 1.53}], "their_moment_within_spheres_in_the_crystal_μB": [{"Mn": 1.66}, {"Mn": 1.66}]}, "ground_state": {"method": "r²SCAN+rVV10", "program": "dft", "energy_above_hull_meV_per_atom": 11, "magnetic_order": "ferromagnetic"}, "notes_on_the_results": {"notes": ["The electron affinity lies outside the usual range, so it may be wrong.", "Relaxing forms new Mn–F bonds of 1.75 Å in place of severed ones.", "It moves F atoms by up to 1.8 Å, so the values are of a face that has rearranged, and may no longer end as it was cut.", "In r²SCAN+U+rVV10 (U = 1.7 eV on Mn) the crystal has a gap of 0.46 eV. Here it's relaxed and cut without the U, which our slabs keep only for closed shells, or for magnets with a clear gap. The slab's d or f electrons may still have settled in other orbitals than the crystal's, which isn't checked directly.", "Another cut of this face gives 0.13 J/m², as the mean of its two sides.", "The remaining notes are on the crystal's structure and ground state.", "The crystal's relaxation moved far from the starting structure."]}, "run_times": {"this_property": ["The learned potential PET-OMat, first guess at the structure, which DFT may not use (24 atoms): 15 s on 4 vCPUs (Intel Xeon).", "The learned potential PET-OMat, screening and relaxations of candidate slabs, 5 runs: from 3.2 min (at most 96 atoms, 1 face) to 12 min (at most 96 atoms, 12 faces) on 16 vCPUs (AMD EPYC), summing to 32 min.", "r²SCAN+rVV10 single point, 21 runs (spin-polarised): from 27 s (24 atoms, 120 k-points) to 14 min (120 atoms, 12 k-points, cell with vacuum) on 16 vCPUs, summing to 59 min.", "r²SCAN+rVV10 single point (120 atoms, 44 k-points, spin-polarised, cell with vacuum): 26 min on 32 vCPUs (Intel Xeon).", "r²SCAN+rVV10 relaxation in a fixed cell, 8 runs (spin-polarised, cell with vacuum): from 65 s (48 atoms, 15 k-points, 6 steps) to 17 min (120 atoms, 10 k-points, 7 steps) on 16 vCPUs, summing to 55 min.", "r²SCAN+rVV10 single point with band energies, 6 runs (spin-polarised): from 16 s (24 atoms, 72 k-points, bands at 1 k-point) to 12 min (120 atoms, 12 k-points, bands at 22 k-points, cell with vacuum) on 16 vCPUs, summing to 32 min.", "HSE06 single point, 5 runs (spin-polarised): from 46 s (24 atoms, 24 k-points) to 22 min (72 atoms, 8 k-points, cell with vacuum) on 16 vCPUs, summing to 68 min.", "Together these used 79 vCPU-hours.", "These runs were for 5 cuts of its faces together."]}}